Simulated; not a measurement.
{"formula": "Pb2MgWO6", "space_group": "Fm-3m", "property": "Bader charges", "method": {"name": "r²SCAN, with Bader's analysis of the density", "program": "our DFT code", "known_error": "In our tests on over 100 crystals, our DFT code's and VASP's mean charges of an element differed by 0.01 e in the median, and by about 0.3 e at most, in perchlorates, where our DFT code's match a calculation with all the electrons."}, "notes": ["A Bader charge is not an oxidation state: in a salt it's usually smaller, and in an alloy it also counts how the atoms share the space.", "Our own script averages the atoms' charges, and gives any maximum of the density on a bond between two like atoms of a non-metal or metalloid to those atoms.", "The values leave out spin–orbit coupling.", "The remaining notes are on the crystal's structure and ground state.", "A real form can lie above another if it is made at high pressure or temperature. DFT can also misrank two forms, as r²SCAN puts rutile above anatase, and hcp Co above bcc.", "The gap in r²SCAN is typically 20 to 30% too narrow, by our tests."], "structure": {"cell": {"a": 7.971}, "sites": [["Pb", "8c", 0.25, 0.25, 0.25], ["Mg", "4a", 0, 0, 0], ["W", "4b", 0.5, 0.5, 0.5], ["O", "24e", 0.2591, 0, 0]], "relaxed_in": "r²SCAN", "starting_structure": "a calculated one from the Materials Project"}, "values": {"mean_charges_e": {"Pb": 1.47, "Mg": 1.77, "W": 3.13, "O": -1.3}, "mean_basin_volumes_Å3": {"Pb": 19.2, "Mg": 4.5, "W": 8.3, "O": 12.6}}, "ground_state": {"method": "r²SCAN", "program": "our DFT code", "energy_above_hull_meV_per_atom": 16, "magnetic_order": "none"}, "notes_on_the_results": {"notes": ["The remaining notes are on the crystal's structure and ground state.", "The crystal lies 16 meV per atom above another structure of this formula, a measured one (COD 1001662) in space group Pnma."]}, "run_times": {"this_property": ["Our DFT code, r²SCAN single point with Bader charges (10 atoms, 7×7×7 k-mesh): 10 s on 4 vCPUs (AMD EPYC)."]}}